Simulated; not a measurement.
{"formula": "Y4SiSeS2", "space_group": "P2/m", "property": "Bader charges", "method": {"name": "r²SCAN, with Bader's analysis of the density", "program": "our DFT code", "known_error": "In our tests on over 100 crystals, our DFT code's and VASP's mean charges of an element differed by 0.01 e in the median, and by about 0.3 e at most, in perchlorates, where our DFT code's match a calculation with all the electrons."}, "notes": ["Sites are numbered by element in the order of the structure's list, and are given only where an element's atoms differ by 0.05 e or more.", "A Bader charge is not an oxidation state: in a salt it's usually smaller, and in an alloy it also counts how the atoms share the space.", "Our own script averages the atoms' charges, and gives any maximum of the density on a bond between two like atoms of a non-metal or metalloid to those atoms.", "Electrons between the atoms, as in an electride, count as an atom's unless the density has a maximum there."], "structure": {"cell": {"a": 6.926, "b": 4.012, "c": 7.002, "beta": 109.35}, "sites": [["Y", "2m", 0.256, 0, 0.7643], ["Y", "2n", 0.249, 0.5, 0.2413], ["Si", "1a", 0, 0, 0], ["Se", "1f", 0, 0.5, 0.5], ["S", "1e", 0.5, 0.5, 0], ["S", "1g", 0.5, 0, 0.5]], "relaxed_in": "r²SCAN", "starting_structure": "a calculated one from the Alexandria database"}, "values": {"mean_charges_e": {"Y": 1.75, "Si": -2.17, "Se": -1.55, "S": -1.63}, "charges_of_unlike_sites_e": {"S1": -1.67, "S2": -1.59}, "mean_basin_volumes_Å3": {"Y": 15.7, "Si": 32.8, "Se": 31.1, "S": 28.5}}, "ground_state": {"method": "r²SCAN", "program": "our DFT code", "energy_above_hull_meV_per_atom": 21, "magnetic_order": "none"}, "run_times": {"this_property": ["Our DFT code, r²SCAN single point with Bader charges (8 atoms, 432 k-points): 9 s on 16 vCPUs (AMD EPYC)."]}}